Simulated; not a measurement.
{"formula": "C4H6Ag2F6O7S2", "space_group": "P-1", "property": "band gap", "method": {"name": "HSE06, without phonons or spin–orbit coupling, but for the values that name the coupling", "program": "dft", "known_error": "In our tests on crystals other than halides to which it gave 4 to 6 eV, HSE06 missed 14 measured band gaps by 0.4 eV on average, nearly always too narrow, and 28 edges of absorption by as much, either way."}, "notes": ["HSE06's band edges were sought on its k-mesh, at points where the ground state's bands lie at or near their edges, and where its own levels pointed to a narrower gap. So a place that symmetry doesn't fix is usually taken from those bands, and is only rough.", "Coordinates of k are in the reciprocal axes of the conventional cell."], "structure": {"cell": {"a": 5.207, "b": 11.081, "c": 11.832, "alpha": 116.95, "beta": 91.65, "gamma": 97.73}, "sites": [["Ag", "2i", 0.0353, 0.1485, 0.029], ["Ag", "2i", 0.3651, 0.6903, 0.9964], ["H", "2i", -0.0089, 0.4448, 0.3395], ["H", "2i", 0.111, 0.2949, 0.3208], ["H", "2i", 0.2048, 0.4324, 0.1331], ["H", "2i", 0.2257, 0.4543, 0.4555], ["H", "2i", 0.4344, 0.5452, 0.3163], ["H", "2i", 0.4483, 0.6062, 0.7054], ["C", "2i", 0.0415, 0.2439, 0.6564], ["C", "2i", 0.1632, 0.4049, 0.3535], ["C", "2i", 0.3799, 0.4352, 0.2836], ["C", "2i", 0.4032, 0.8865, 0.6537], ["O", "2i", -0.0036, 0.7329, 0.1155], ["O", "2i", 0.0591, 0.4774, 0.86], ["O", "2i", 0.241, 0.0477, 0.1572], ["O", "2i", 0.3046, 0.371, 0.1471], ["O", "2i", 0.3267, 0.8357, 0.8464], ["O", "2i", 0.3869, 0.0757, 0.887], ["O", "2i", 0.4254, 0.3558, 0.8411], ["S", "2i", 0.1445, 0.3464, 0.8288], ["S", "2i", 0.4771, 0.9435, 0.8257], ["F", "2i", 0.1199, 0.1231, 0.6115], ["F", "2i", 0.1443, 0.3106, 0.5941], ["F", "2i", 0.1523, 0.8881, 0.6305], ["F", "2i", 0.2174, 0.7749, 0.3636], ["F", "2i", 0.4518, 0.0312, 0.3819], ["F", "2i", 0.4502, 0.7585, 0.5862]], "relaxed_in": "r²SCAN+rVV10", "starting_structure": "a measured one from the Crystallography Open Database"}, "values": {"band_gap_eV": 4.76, "gap_type": "indirect", "valence_top_at": "near k = (0.38, 0.33, −0.5)", "conduction_bottom_at": "zone-boundary point k = (0, 0, 0.5)", "least_direct_gap_eV": 4.89, "least_direct_gap_at": "Γ", "band_gap_with_spin_orbit_eV": 4.73}, "ground_state": {"method": "r²SCAN+rVV10", "program": "dft", "energy_above_hull_meV_per_atom": 255, "band_gap_eV": 3.34, "magnetic_order": "none"}, "notes_on_the_results": {"notes": ["The gap with spin–orbit coupling is HSE06's, less the 0.03 eV that the coupling takes from the gap in r²SCAN on this structure.", "The remaining notes are on the crystal's structure and ground state.", "Its volume ends 6% smaller than in the measured structure from which it began. The calculation leaves out thermal and zero-point expansion."]}, "run_times": {"this_property": ["HSE06 single point with band energies (54 atoms, 12 k-points, bands at 5 k-points): 46 s on 32 vCPUs (AMD EPYC).", "r²SCAN single point, 2 runs (54 atoms): 11 s (16 k-points) and 26 s (72 k-points) on 16 vCPUs (AMD EPYC).", "r²SCAN single point with band energies, 2 runs (54 atoms, 16 k-points): 25 s (bands at 44 k-points) and 40 s (bands at 82 k-points) on 16 vCPUs (AMD EPYC).", "r²SCAN+SOC single point with band energies (54 atoms, 16 k-points, with a search for the band edges over many further k-points): 41 s on 16 vCPUs (AMD EPYC).", "Together these used 63 vCPU-minutes.", "Of these, the runs added for a study of the band edges with spin–orbit coupling (methods run: r²SCAN, r²SCAN+SOC) used 38 vCPU-minutes.", "A calculation may also rest on runs that weren't added for it."]}}